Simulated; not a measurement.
{"formula": "CaLaPd4In2", "space_group": "P-6m2", "property": "Bader charges", "method": {"name": "r²SCAN, with Bader's analysis of the density", "program": "our DFT code", "known_error": "In our tests on over 100 crystals, our DFT code's and VASP's mean charges of an element differed by 0.01 e in the median, and by about 0.3 e at most, in perchlorates, where our DFT code's match a calculation with all the electrons."}, "notes": ["A Bader charge is not an oxidation state: in a salt it's usually smaller, and in an alloy it also counts how the atoms share the space.", "Our own script averages the atoms' charges, and gives any maximum of the density on a bond between two like atoms of a non-metal or metalloid to those atoms.", "Electrons between the atoms, as in an electride, count as an atom's unless the density has a maximum there."], "structure": {"cell": {"a": 4.627, "c": 9.221}, "sites": [["Ca", "1a", 0, 0, 0], ["La", "1d", "1/3", "2/3", 0.5], ["Pd", "2g", 0, 0, 0.3253], ["Pd", "2h", "1/3", "2/3", 0.1702], ["In", "2i", "2/3", "1/3", 0.2389]], "relaxed_in": "r²SCAN", "starting_structure": "a calculated one from the Open Quantum Materials Database"}, "values": {"mean_charges_e": {"Ca": 1.4, "La": 1.55, "Pd": -0.88, "In": 0.28}, "mean_basin_volumes_Å3": {"Ca": 13.6, "La": 21.8, "Pd": 23.0, "In": 21.9}}, "ground_state": {"method": "r²SCAN", "program": "our DFT code", "energy_above_hull_meV_per_atom": 14, "magnetic_order": "none"}, "run_times": {"this_property": ["Our DFT code, r²SCAN single point with Bader charges (8 atoms, 726 k-points): 36 s on 4 vCPUs (AMD EPYC)."]}}